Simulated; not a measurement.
{"formula": "CaIr(BO3)2", "space_group": "R-3", "property": "orbital make-up of the electronic states", "method": {"name": "r²SCAN, with Löwdin's projections of the states", "program": "our DFT code", "known_error": "In our tests on 61 crystals, our DFT code and VASP agreed within 0.05 eV on a centre and 1 point on a share nine times in ten, but another choice of orbitals often changes a share by 10 to 60% of itself, and typically moves a centre by 0.1 eV, or by 0.3 for an early metal's d and 0.7 for a metal's p."}, "notes": ["Our DFT code projects the states on free atoms' orbitals, made orthogonal by Löwdin's method, and our own script averages over energy, so counts and shares are approximate.", "A shell's centre is the mean energy of the middle 80% of its filled states, over all its element's atoms, and its marks are the means around their 10% and 90% points. Its count includes its share of the bonds, so a formally empty shell has one too.", "What a shell has below the lowest energy that is counted, as in the 2s bands of N, O and F, is left out, so its count can be short.", "Energies are from the valence-band top, and states are counted down to −12 eV. A shell may have gaps between its marks, so its centre is a mean and needn't be a level. Weight in a distant band can pull a mark far out, and the centre too.", "The shares of the highest filled and the lowest empty state are means over any states that are degenerate with them. Those within 0.3 eV can differ, since a flatter band nearby can outweigh that state.", "The rest of the states lies in shells that aren't named, such as most elements' outer s, or in no orbital, as between the atoms. Most metals' empty p shells aren't projected on, so their neighbours' counts and shares take in part of that weight.", "The empty d shell of Ca is projected on for the shares, and not for the counts.", "The d shell of Ca is wide enough to take in part of the neighbours' states, so its weight in the filled states can be too high.", "These states are calculated without spin–orbit coupling, which would split Ir 5d.", "The remaining notes are on the crystal's structure and ground state.", "With spin–orbit coupling a gap in r²SCAN is usually too narrow, so it needn't be nearer the real one than the gap without.", "The magnetic orders were compared without spin–orbit coupling, which is strong on Ir, and can change which is lowest.", "r²SCAN can choose the wrong magnetic order, or give one to a crystal that really has none."], "caution": "The crystal's structure or ground state is in some doubt; see the notes after the results.", "values": {"filled_shells": {"Ir 5d": {"electrons_per_atom": 6.7, "centre_eV": -2.98, "lower_mark_eV": -7.6, "upper_mark_eV": -0.1}, "B 2p": {"electrons_per_atom": 1.0, "centre_eV": -5.98, "lower_mark_eV": -7.6, "upper_mark_eV": -2.8}, "O 2p": {"electrons_per_atom": 5.0, "centre_eV": -4.42, "lower_mark_eV": -7.6, "upper_mark_eV": -1.9}}, "shares_within_0.3_eV_of_the_valence_band_top_percent": {"Ir 5d": 62, "O 2p": 33, "B 2p": 2, "Ca 3d": 1, "the rest": 3}, "shares_within_0.3_eV_of_the_conduction_band_bottom_percent": {"Ir 5d": 66, "O 2p": 30, "B 2p": 2, "Ca 3d": 1, "the rest": 1}, "shares_of_the_highest_filled_state_percent": {"Ir 5d": 58, "O 2p": 38, "B 2p": 2, "Ca 3d": 1, "the rest": 2}, "shares_of_the_lowest_empty_state_percent": {"Ir 5d": 68, "O 2p": 26, "B 2p": 3, "Ca 3d": 1, "the rest": 1}}, "structure": {"cell": {"a": 4.81, "c": 15.864}, "sites": [["Ca", "3a", 0, 0, 0], ["Ir", "3b", 0, 0, 0.5], ["B", "6c", 0, 0, 0.2363], ["O", "18f", 0.0273, 0.2987, 0.2397]], "relaxed_in": "r²SCAN", "starting_structure": "a calculated one from the Open Quantum Materials Database"}, "ground_state": {"method": "r²SCAN", "program": "our DFT code", "energy_above_hull_meV_per_atom": 91, "magnetic_order": "antiferromagnetic"}, "notes_on_the_results": {"notes": ["The remaining notes are on the crystal's structure and ground state.", "Without a U, the gap in r²SCAN of a compound with moments on an open d shell can be several times too narrow.", "Spin–orbit coupling takes the ground state's largest spin moment from 0.48 to 0.29 μB."]}, "run_times": {"this_property": ["Our DFT code, r²SCAN single point with density of states, 2 runs (20 atoms, 168 k-points, 1,001-point k-mesh for the density of states, spin-polarised): 51 to 74 s each on 16 vCPUs (AMD EPYC).", "Of these, the runs added for the analysis of the shells (methods run: r²SCAN) used 14 vCPU-minutes.", "Of these, the runs added for the analysis of the band edges (methods run: r²SCAN) used 20 vCPU-minutes.", "A calculation may also rest on runs that weren't added for it."]}}